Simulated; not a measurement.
{"material": "amorphous SiO₂/largely crystalline HfO₂ with an oxide layer of 50% Tb and 50% Zr", "family": "dipole layers between amorphous silica and largely crystalline hafnia", "design": {"dopant": "Zr", "codopant": "Tb", "share": 50}, "added_cations_1e14_per_cm2": {"Tb": 3.63, "Zr": 3.63}, "method": "Learned potentials made this structure. NEP89 quenched the two films, and PET-MAD relaxed them, and then, with every mass set to 25 u, melted the middle of the stack at 5000 K, held it at 3200 K for 4.5 ps, cooled it to 1400 K in 9 ps and then to 100 K, and relaxed it. r²SCAN in our DFT code at 500 eV (PAW, Γ point, dipole correction) then relaxed it for up to 12 steps, towards 0.12 eV/Å. Atoms tagged 0 stayed where the potentials put them, and those tagged 2 moved as one body. The undoped stacks' and crystalline oxides' values were calculated beforehand in our DFT code, with the same PAW files. A threshold shift is the vacuum step of a blank, which is the same stack with a layer of HfO₂, less this stack's. The learned potential is poor for open 4f shells, so it melted Y in place of Tb, and only the DFT relaxation tells the two apart. There Tb is trivalent, with its 4f electrons held in the core, so their levels are left out of the gap.", "check_against_measurements": "This method missed its check: for six elements, differences between mean shifts were 0.32 V off, where 0.25 was allowed and predicting no change gives 0.44. That supports a large change's direction, and not its size. The other quantities are unchecked. No measured shift was compared for Tb. No measured shift was compared for Zr.", "limits": "There is no silicon channel, gate metal or fixed charge, and the layer was put at the interface by hand. The potentials have no explicit long-range electrostatics. PET-MAD's energies favour large dipoles more than r²SCAN's do, so it probably exaggerates differences between layers. The slab's free faces can set its gap. The melt's height is fixed by an assumed volume for each oxide, which the added thickness mostly repeats.", "note": "This is one small glass. Its step scatters from glass to glass by 0.6 to 1.2 V, depending on the layer, so only the mean of many is a prediction. A state's shares are as our DFT code divides it among the atoms, and another division would give other shares.", "caution": "Some of these results are doubtful; see the notes after them.", "zero_of_the_shifts": "The blank only adds HfO₂ to HfO₂, which should shift nothing, yet its vacuum step lies 0.26 ± 0.05 V from that of the stack with no layer, for an unknown cause. So the zero of these shifts is unsure by about that much, and those from the blank were mostly more negative than the measured ones.", "threshold_shift_of_all_cells_V": {"mean": -0.348, "standard_error": 0.06, "cells": 125, "mean_from_the_stack_with_no_layer": -0.085}, "left_out_of_the_mean_because": "the gap was under 0.2 eV", "r2SCAN": {"vacuum_step_hafnia_less_silica_eV": -3.647, "slab_gap_eV": 0.036, "highest_filled_state_shares": {"O": 0.95, "Si": 0.05, "Hf": 0.0, "Zr": 0.0, "Tb": 0.0}, "lowest_empty_state_shares": {"O": 0.42, "Si": 0.0, "Hf": 0.52, "Zr": 0.04, "Tb": 0.02}, "threshold_shift_V": 2.418, "largest_force_left_eV_per_angstrom": 0.112, "dopants": {"Tb": {"effective_coordination_number": 5.6, "oxygen_bond_angstrom": 2.295, "share_of_its_oxygens_on_Si": 0.39, "share_of_its_oxygens_on_Hf": 0.74}, "Zr": {"effective_coordination_number": 5.01, "oxygen_bond_angstrom": 2.081, "share_of_its_oxygens_on_Si": 0.35, "share_of_its_oxygens_on_Hf": 0.6}}, "Si_O_Si_bridges": 41, "oxygens_on_one_Si": 14, "O_O_bonds": 0}, "structure_from_the_learned_potentials": {"cell_angstrom": [10.5, 10.5, 29.0], "elements": "O Si O O Si Si O O O O O Si O Si O Si O O Si O O O O Si Si O Si O Si O Si O O O Si Si O O Si O O O Si O Si O Si Si Si O O O Si Si O O O Si O O O O O O O Si O O O O O O O O O Hf Hf O O O O O O O O Hf O O O O O O O Hf O O O O O O Hf Hf O O O O Hf O Hf Hf O O O Hf Hf O O O O Hf O O O Hf O Hf O O O Hf Hf Hf O Hf O Hf O Hf Hf Hf Hf O O Hf O Zr O Tb O O Zr O Zr O O O O O Tb Zr O O Tb O O Tb", "tags": "1000001100100110001011011011110010101011100100010011000011100010000010102122111222221221122212122111122111111221111212211121222222222211112211111111111111111111111111", "positions_angstrom": [[8.462, 9.261, 9.72], [5.124, 1.172, 6.296], [5.323, 3.706, 8.634], [8.865, 1.651, 5.999], [7.66, 2.62, 6.518], [10.136, 1.412, 6.969], [8.395, 1.328, 19.739], [3.784, 0.623, 10.445], [8.237, 4.099, 6.266], [4.528, 6.225, 8.64], [1.907, 9.474, 10.545], [8.641, 9.618, 8.126], [7.549, 8.554, 5.274], [4.515, 4.385, 13.872], [5.675, 5.481, 14.146], [0.167, 6.698, 8.66], [8.772, 8.165, 7.424], [3.753, 8.69, 9.101], [2.974, 10.054, 9.478], [9.89, 0.076, 7.848], [9.99, 6.255, 12.955], [5.449, 0.375, 12.529], [0.75, 8.021, 7.864], [0.322, 6.922, 11.701], [1.286, 9.759, 11.995], [2.434, 0.303, 8.16], [7.093, 8.783, 10.447], [7.162, 8.522, 12.054], [2.453, 4.637, 11.421], [3.229, 4.392, 10.037], [5.025, 7.752, 8.685], [9.002, 6.321, 5.456], [6.027, 2.017, 10.442], [10.246, 2.674, 7.998], [9.126, 1.372, 14.272], [6.013, 2.256, 8.831], [8.106, 0.26, 13.684], [3.163, 4.462, 7.237], [0.896, 2.152, 12.601], [1.699, 6.073, 11.57], [6.091, 10.008, 10.164], [3.552, 1.296, 5.916], [1.809, 5.321, 6.934], [2.139, 9.78, 13.422], [9.44, 5.14, 6.484], [1.423, 5.681, 8.488], [2.34, 0.419, 6.55], [9.575, 6.666, 14.507], [8.935, 7.883, 5.816], [7.305, 10.165, 7.402], [0.607, 0.732, 11.847], [3.552, 4.689, 12.63], [4.047, 4.688, 8.629], [1.264, 8.144, 6.315], [5.156, 1.198, 7.934], [0.493, 4.634, 6.214], [6.288, 7.601, 9.717], [5.322, 0.649, 10.936], [9.863, 2.42, 13.234], [9.471, 5.82, 7.962], [0.996, 1.225, 6.144], [10.416, 8.448, 5.411], [10.116, 0.571, 15.25], [2.024, 6.709, 6.068], [6.22, 2.295, 5.806], [6.49, 9.203, 6.353], [7.465, 2.416, 8.122], [5.609, 8.139, 7.209], [10.209, 6.924, 10.205], [2.268, 9.375, 6.028], [1.384, 3.418, 11.717], [5.518, 10.246, 5.619], [4.517, 5.198, 23.676], [1.858, 3.881, 17.455], [7.002, 10.446, 21.908], [8.476, 3.447, 23.295], [7.507, 7.136, 19.296], [3.306, 8.637, 19.941], [0.944, 6.635, 17.726], [1.752, 3.444, 21.909], [4.519, 8.696, 23.672], [6.999, 3.448, 21.912], [9.724, 3.455, 21.708], [4.52, 1.697, 23.673], [0.1, 9.498, 17.363], [5.887, 5.198, 22.202], [4.477, 10.449, 21.715], [4.563, 4.378, 17.71], [5.883, 5.444, 20.119], [1.752, 6.944, 21.911], [2.077, 1.692, 23.723], [9.772, 1.699, 23.661], [0.244, 4.73, 19.721], [0.638, 5.194, 22.194], [3.56, 4.046, 15.18], [7.331, 8.698, 23.724], [2.076, 5.191, 23.724], [0.566, 2.053, 20.039], [0.538, 8.649, 20.047], [3.477, 2.283, 18.968], [3.771, 0.1, 19.666], [0.641, 8.693, 22.192], [4.473, 6.949, 21.717], [7.174, 4.502, 16.165], [6.091, 8.579, 20.107], [9.345, 3.343, 17.734], [7.311, 2.579, 16.92], [3.253, 5.069, 19.852], [6.52, 6.429, 15.989], [0.642, 1.693, 22.191], [7.332, 1.696, 23.722], [5.983, 7.027, 18.009], [6.894, 8.536, 15.614], [5.093, 3.618, 19.506], [4.369, 6.862, 19.627], [2.077, 8.695, 23.723], [2.494, 8.879, 16.302], [7.001, 6.946, 21.913], [1.754, 10.444, 21.906], [1.704, 8.451, 18.447], [8.46, 7.031, 17.27], [5.594, 1.445, 20.078], [9.77, 5.199, 23.668], [8.932, 3.348, 19.697], [9.772, 8.695, 23.664], [8.478, 6.945, 23.296], [4.472, 3.452, 21.718], [9.724, 6.948, 21.707], [7.33, 5.196, 23.726], [3.222, 3.443, 23.302], [8.478, 10.445, 23.293], [5.889, 1.696, 22.201], [9.728, 10.447, 21.707], [3.224, 10.443, 23.299], [5.037, 10.103, 18.155], [1.843, 3.638, 19.455], [7.699, 0.423, 17.267], [6.934, 0.026, 19.174], [3.224, 6.943, 23.302], [5.89, 8.697, 22.201], [3.615, 2.748, 16.887], [8.46, 5.395, 19.259], [5.441, 2.096, 16.35], [8.786, 9.05, 16.691], [0.339, 8.467, 12.204], [6.646, 9.489, 13.697], [1.964, 1.86, 13.766], [4.119, 1.334, 14.044], [4.89, 9.904, 14.805], [10.232, 5.566, 15.53], [9.874, 5.419, 17.599], [3.396, 7.299, 17.951], [4.523, 8.867, 16.485], [8.342, 9.014, 18.878], [8.176, 2.409, 15.061], [6.944, 3.248, 18.799], [2.045, 0.015, 18.731], [5.452, 3.075, 13.563], [2.749, 5.791, 16.582], [1.496, 10.319, 15.28], [2.885, 1.054, 15.996], [4.581, 7.012, 15.75], [10.269, 0.089, 19.398], [9.748, 8.198, 15.041], [7.973, 6.333, 14.45], [7.485, 4.196, 13.969]]}, "structure_after_r2SCAN": {"cell_angstrom": [10.5, 10.5, 29.0], "elements": "O Si O O Si Si O O O O O Si O Si O Si O O Si O O O O Si Si O Si O Si O Si O O O Si Si O O Si O O O Si O Si O Si Si Si O O O Si Si O O O Si O O O O O O O Si O O O O O O O O O Hf Hf O O O O O O O O Hf O O O O O O O Hf O O O O O O Hf Hf O O O O Hf O Hf Hf O O O Hf Hf O O O O Hf O O O Hf O Hf O O O Hf Hf Hf O Hf O Hf O Hf Hf Hf Hf O O Hf O Zr O Tb O O Zr O Zr O O O O O Tb Zr O O Tb O O Tb", "tags": "1000001100100110001011011011110010101011100100010011000011100010000010102122111222221221122212122111122111111221111212211121222222222211112211111111111111111111111111", "positions_angstrom": [[8.462, 9.26, 9.725], [5.124, 1.172, 6.296], [5.323, 3.706, 8.634], [8.865, 1.651, 5.999], [7.66, 2.62, 6.518], [10.136, 1.412, 6.969], [8.478, 1.636, 19.548], [3.772, 0.655, 10.403], [8.237, 4.099, 6.266], [4.528, 6.225, 8.64], [1.92, 9.524, 10.561], [8.641, 9.618, 8.126], [7.549, 8.554, 5.274], [4.569, 4.562, 13.754], [5.749, 5.659, 13.941], [0.167, 6.698, 8.66], [8.772, 8.165, 7.424], [3.753, 8.69, 9.101], [2.97, 10.058, 9.456], [9.89, 0.076, 7.848], [10.068, 6.352, 12.894], [5.386, 0.401, 12.451], [0.75, 8.021, 7.864], [0.39, 7.049, 11.656], [1.305, 9.895, 11.991], [2.434, 0.303, 8.16], [7.091, 8.786, 10.425], [7.143, 8.56, 12.04], [2.438, 4.739, 11.35], [3.221, 4.393, 10.01], [5.025, 7.752, 8.685], [9.002, 6.321, 5.456], [6.04, 2.014, 10.436], [10.246, 2.674, 7.998], [9.054, 1.519, 14.104], [6.013, 2.256, 8.831], [8.051, 0.431, 13.48], [3.163, 4.462, 7.237], [0.813, 2.304, 12.497], [1.784, 6.222, 11.52], [6.077, 9.997, 10.112], [3.552, 1.296, 5.916], [1.809, 5.321, 6.934], [2.173, 10.021, 13.409], [9.44, 5.14, 6.484], [1.423, 5.681, 8.488], [2.34, 0.419, 6.55], [9.693, 6.843, 14.423], [8.935, 7.883, 5.816], [7.305, 10.165, 7.402], [0.594, 0.849, 11.787], [3.563, 4.75, 12.534], [4.047, 4.688, 8.629], [1.264, 8.144, 6.315], [5.156, 1.198, 7.934], [0.493, 4.634, 6.214], [6.281, 7.588, 9.728], [5.309, 0.647, 10.859], [9.768, 2.583, 13.07], [9.471, 5.82, 7.962], [0.996, 1.225, 6.144], [10.416, 8.448, 5.411], [10.026, 0.698, 15.084], [2.024, 6.709, 6.068], [6.22, 2.295, 5.806], [6.49, 9.203, 6.353], [7.465, 2.416, 8.122], [5.609, 8.139, 7.209], [10.218, 6.988, 10.199], [2.268, 9.375, 6.028], [1.317, 3.578, 11.646], [5.518, 10.246, 5.619], [4.63, 5.55, 23.484], [1.962, 4.346, 17.324], [7.115, 10.799, 21.717], [8.59, 3.799, 23.104], [7.561, 7.428, 19.087], [3.447, 8.956, 19.698], [0.93, 7.058, 17.634], [1.865, 3.796, 21.718], [4.633, 9.048, 23.481], [7.112, 3.8, 21.721], [9.837, 3.808, 21.516], [4.633, 2.049, 23.482], [0.224, 9.855, 17.132], [6.0, 5.55, 22.011], [4.59, 10.801, 21.524], [4.709, 4.725, 17.605], [5.994, 5.808, 19.918], [1.865, 7.296, 21.72], [2.19, 2.044, 23.532], [9.885, 2.051, 23.47], [0.36, 5.1, 19.562], [0.752, 5.546, 22.003], [3.608, 4.393, 15.08], [7.444, 9.05, 23.532], [2.19, 5.544, 23.533], [0.654, 2.412, 19.862], [0.656, 9.023, 19.886], [3.543, 2.632, 18.835], [3.876, 0.451, 19.47], [0.755, 9.045, 22.001], [4.586, 7.301, 21.526], [7.197, 4.68, 15.988], [6.268, 8.946, 19.932], [9.48, 3.654, 17.601], [7.406, 2.837, 16.81], [3.343, 5.391, 19.771], [6.542, 6.59, 15.821], [0.755, 2.045, 22.0], [7.446, 2.048, 23.531], [5.995, 7.402, 17.799], [6.945, 8.72, 15.496], [5.23, 3.93, 19.32], [4.402, 7.106, 19.411], [2.19, 9.047, 23.532], [2.6, 9.181, 16.183], [7.114, 7.299, 21.722], [1.868, 10.796, 21.715], [1.827, 8.784, 18.285], [8.507, 7.255, 17.12], [5.704, 1.763, 19.874], [9.883, 5.551, 23.477], [9.026, 3.64, 19.549], [9.885, 9.048, 23.472], [8.591, 7.297, 23.105], [4.585, 3.804, 21.526], [9.838, 7.3, 21.516], [7.443, 5.549, 23.534], [3.336, 3.795, 23.11], [8.591, 10.797, 23.102], [6.002, 2.048, 22.01], [9.841, 10.8, 21.516], [3.337, 10.795, 23.108], [5.143, 10.387, 18.005], [1.954, 3.995, 19.294], [7.8, 0.672, 17.102], [7.027, 0.284, 19.001], [3.337, 7.295, 23.11], [6.003, 9.049, 22.01], [3.69, 3.136, 16.739], [8.563, 5.714, 19.157], [5.515, 2.398, 16.478], [8.872, 9.311, 16.51], [0.406, 8.57, 12.233], [6.618, 9.636, 13.605], [1.826, 2.057, 13.726], [4.015, 1.463, 13.84], [4.946, 10.191, 14.798], [10.559, 5.899, 15.455], [9.98, 5.737, 17.548], [3.393, 7.478, 17.752], [4.656, 9.043, 16.399], [8.472, 9.28, 18.663], [8.14, 2.572, 14.915], [7.095, 3.604, 18.68], [2.143, 0.367, 18.556], [5.456, 3.202, 13.552], [2.534, 6.231, 16.164], [1.493, 10.65, 15.277], [2.907, 1.435, 15.897], [4.612, 7.23, 15.532], [10.373, 0.434, 19.18], [9.794, 8.389, 14.911], [8.112, 6.428, 14.417], [7.545, 4.353, 13.745]]}, "notes_on_the_results": {"known_limit": "Where our DFT code holds a lanthanide's 4f shell in the core, it uses pslibrary's PAW files with an added f projector. That projector was set by agreement with VASP, so a repeat in VASP isn't wholly independent. "}, "run_times": ["melt and quench of 2 cells with the learned potential PET-MAD, 64 runs (166 atoms): 2,493 to 5,575 s each on 4 vCPUs (AMD EPYC, Intel Xeon).", "r²SCAN relaxation in our DFT code, 127 runs (166 atoms): 112 to 939 s each on 16 vCPUs (AMD EPYC, Intel Xeon).", "HSE06 single point in our DFT code, 4 runs (166 atoms): 434 to 899 s each on 16 vCPUs (AMD EPYC, Intel Xeon)."]}